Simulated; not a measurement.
{"formula": "RuP3O9", "space_group": "C2/c", "property": "electronic permittivity and Born charges", "method": {"name": "HSE06 perturbation theory, with the ions held, on the structure from r²SCAN, in its magnetic order", "program": "dft", "known_error": "In our tests of HSE06 on 15 magnetic insulators, beside four in which it gave no value or didn't finish, the electronic permittivity was typically 6% from the measured one, and no crystal's mean error was much over 10%, except in two compounds of Eu, whose values were 20 and 51% too high, but no tested crystal had a moment on a 4d or 5d metal."}, "notes": ["The indices and the reflectance, at normal incidence, hold well below the gap and above the vibrations, and the polarisability is by Clausius and Mossotti's relation. A single permittivity is a mean over directions, and the single index and the reflectance follow from the mean electronic permittivity. The principal indices are listed lowest first, and the birefringence is their spread.", "Tensors have x along a and y in the plane of a and b, and a Born tensor is that of the atom at its site's listed position, with a row for each direction of the field. An element's sites are numbered in the structure's order.", "The remaining notes are on the crystal's structure and ground state.", "A real form can lie above another if it is made at high pressure or temperature. DFT can also misrank two forms, as r²SCAN puts rutile above anatase, and hcp Co above bcc.", "r²SCAN can choose the wrong magnetic order, or give one to a crystal that really has none."], "caution": "Some of these results are doubtful; see the notes after them.", "values": {"electronic_permittivity": 2.97, "refractive_index": 1.72, "principal_refractive_indices": [1.715, 1.717, 1.734], "birefringence": 0.018, "reflectance_below_the_gap": 0.07, "electronic_polarisability_Å3_per_formula_unit": 15.3, "electronic_permittivity_tensor": [[2.99, 0, 0.02], [0, 2.94, 0], [0.02, 0, 2.96]], "born_charges_e": [{"site": "Ru", "mean": 3.41, "tensor": [[3.38, -0.31, 0.17], [-0.17, 3.52, 0.27], [0.6, 0.33, 3.35]]}, {"site": "P1", "mean": 4.35, "tensor": [[4.09, 0, 0.85], [0, 4.86, 0], [0.06, 0, 4.1]]}, {"site": "P2", "mean": 4.26, "tensor": [[4.27, -0.45, 0.48], [0.56, 4.12, -0.28], [-0.75, 0.15, 4.38]]}, {"site": "O1", "mean": -2.05, "tensor": [[-1.37, -0.38, -0.93], [-0.51, -1.39, -1.0], [-0.74, -1.05, -3.4]]}, {"site": "O2", "mean": -2.01, "tensor": [[-2.14, 1.38, 0.24], [1.35, -2.79, -0.3], [0.42, -0.35, -1.1]]}, {"site": "O3", "mean": -1.76, "tensor": [[-1.59, 0.83, -1.05], [0.68, -1.82, 0.92], [-0.71, 0.74, -1.86]]}, {"site": "O4", "mean": -1.77, "tensor": [[-1.1, -0.12, -0.1], [0.29, -1.94, -1.3], [0.31, -1.16, -2.26]]}, {"site": "O5", "mean": -1.58, "tensor": [[-2.49, -0.39, 0.39], [-0.67, -1.06, 0.26], [0.77, 0.26, -1.19]]}]}, "structure": {"cell": {"a": 13.214, "b": 6.513, "c": 9.399, "beta": 126.77}, "sites": [["Ru", "4c", 0.25, 0.25, 0], ["P", "4e", 0, 0.4512, 0.25], ["P", "8f", 0.1141, 0.0947, 0.1809], ["O", "4a", 0, 0, 0], ["O", "8f", 0.0574, 0.3095, 0.1791], ["O", "8f", 0.0999, 0.4304, 0.9105], ["O", "8f", 0.1358, 0.0244, 0.8333], ["O", "8f", 0.2259, 0.1272, 0.1816]], "relaxed_in": "r²SCAN", "starting_structure": "a calculated one from the Materials Project"}, "ground_state": {"method": "r²SCAN", "program": "dft", "energy_above_hull_meV_per_atom": 16, "magnetic_order": "antiferromagnetic"}, "notes_on_the_results": {"notes": ["Where the gap without exact exchange is narrow or closed, as it is here, HSE06's electronic permittivity can be far off.", "The structure's stability wasn't tested in HSE06. In r²SCAN a vibration at Γ is imaginary, at 49i cm⁻¹.", "The remaining notes are on the crystal's structure and ground state.", "The crystal lies 16 meV per atom above another structure of this formula, one from the Materials Project in space group P-1.", "Without a U, the gap in r²SCAN of a compound with moments on an open d shell can be several times too narrow.", "The ground state leaves out spin–orbit coupling, which is strong on Ru, and can change or remove the moments, and with them the order and any gap."]}, "run_times": {"this_property": ["HSE06 single point (52 atoms, 18 k-points, spin-polarised): 2.4 min on 16 vCPUs (AMD EPYC).", "HSE06 DFPT permittivity and Born charges with their ground state (52 atoms, 18 k-points, further k-points of its own for the field's response, spin-polarised): 17 min on 32 vCPUs (AMD EPYC).", "Together these used 9.8 vCPU-hours."]}}